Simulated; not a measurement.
{"formula": "MoZnAl2", "space_group": "I4/mmm", "property": "orbital make-up of the electronic states", "method": {"name": "r²SCAN, with Löwdin's projections of the states", "program": "our DFT code", "known_error": "In our tests on 61 crystals, our DFT code and VASP agreed within 0.05 eV on a centre and 1 point on a share nine times in ten, but another choice of orbitals often changes a share by 10 to 60% of itself, and typically moves a centre by 0.1 eV, or by 0.3 for an early metal's d and 0.7 for a metal's p."}, "notes": ["Our DFT code projects the states on free atoms' orbitals, made orthogonal by Löwdin's method, and our own script averages over energy, so counts and shares are approximate.", "A shell's centre is the mean energy of the middle 80% of its filled states, over all its element's atoms, and its marks are the means around their 10% and 90% points. Its count includes its share of the bonds, so a formally empty shell has one too.", "In our tests against measurement (in arXiv:1505.05245 and arXiv:2007.11150), r²SCAN put the d states of Zn and Cd 1.6 to 3.2 eV too high.", "Energies are from the Fermi level, and states are counted down to −17 eV. A shell may have gaps between its marks, so its centre is a mean and needn't be a level. Weight in a distant band can pull a mark far out, and the centre too.", "Densities of states are of both spins, and are converged to about 5%, except beside narrow peaks and in dips. Those at the Fermi level are averaged over about 0.1 eV, so beside a steep edge they take in its tail.", "The rest of the states lies in shells that aren't named, such as most elements' outer s, or in no orbital, as between the atoms. Most metals' empty p shells aren't projected on, so their neighbours' counts and shares take in part of that weight."], "values": {"filled_shells": {"Mo 4d": {"electrons_per_atom": 5.8, "centre_eV": -2.19, "lower_mark_eV": -5.5, "upper_mark_eV": -1.0}, "Zn 3d": {"electrons_per_atom": 9.9, "centre_eV": -7.64, "lower_mark_eV": -7.9, "upper_mark_eV": -7.1}, "Al 3p": {"electrons_per_atom": 2.4, "centre_eV": -3.95, "lower_mark_eV": -8.1, "upper_mark_eV": -1.3}}, "states_at_the_fermi_level_per_eV_per_atom": 0.07, "mean_states_per_eV_per_atom_in_ranges_from_the_fermi_level": {"−1.5 to 0 eV": 0.45, "−0.3 to 0 eV": 0.069, "0 to 0.3 eV": 0.081, "0 to 1.5 eV": 0.39}, "shares_at_the_fermi_level_percent": {"Mo 4d": 68, "Al 3p": 23, "Zn 3d": 2, "the rest": 7}, "states_at_the_fermi_level_per_eV_per_atom_of_its_element": {"Mo 4d": 0.19, "Zn 3d": 0.007, "Al 3p": 0.032}}, "structure": {"cell": {"a": 3.762, "c": 8.27}, "sites": [["Mo", "2a", 0, 0, 0], ["Zn", "2b", 0, 0, 0.5], ["Al", "4d", 0, 0.5, 0.25]], "relaxed_in": "r²SCAN", "starting_structure": "a calculated one from the Alexandria database"}, "ground_state": {"method": "r²SCAN", "program": "our DFT code", "energy_above_hull_meV_per_atom": 0, "magnetic_order": "none"}, "notes_on_the_results": {"notes": ["Within 1.5 eV of the Fermi level the density of states, per eV and atom and averaged over about 0.1 eV, is highest (1.06) at −1.20 eV. It stays above half of that from −2.63 to −0.93 eV, which reaches beyond those 1.5 eV. Within 1.5 eV of the Fermi level it is lowest (0.068) at −0.10 eV."]}, "run_times": {"this_property": ["Our DFT code, r²SCAN single point with density of states (4 atoms, 10×10×10 k-mesh, 19×19×19 k-mesh for the density of states): 15 s on 4 vCPUs (AMD EPYC)."]}}